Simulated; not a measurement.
{"formula": "Ca2TiSnSi2O10", "space_group": "P-1", "property": "doping limits", "method": {"name": "r²SCAN supercells of the charged native defects, at one k-point, corrected for their size, and set against HSE06's band edges", "program": "VASP 6.6.1, with our DFT code for the band edges and the permittivity, and pydefect 0.10.1 for the correction", "known_error": "Where two crystals' limits differed by 0.75 eV or more, the one with the lower value had reached the higher measured carrier density in 26 of 26 p-type pairs, mostly against three oxides, and 36 of 47 n-type ones, and in wide gaps the limits can be too hopeful by 0.7 eV or more."}, "notes": ["A limit is the Fermi level at which the first of these native defects costs nothing, and says nothing of whether a dopant dissolves or is shallow.", "The remaining notes are on the crystal's structure and ground state.", "In a wide-gap oxide of Ti, V, Nb, Ta, Mo or W, the gap in r²SCAN is typically 0 to 15% below the measured edge of absorption, by our tests."], "caution": "Some of these results are doubtful; see the notes after them.", "structure": {"cell": {"a": 5.462, "b": 5.534, "c": 7.132, "alpha": 104.47, "beta": 103.35, "gamma": 106.02}, "sites": [["Ca", "2i", 0.3334, 0.6666, 0.2245], ["Ti", "1a", 0, 0, 0], ["Sn", "1b", 0, 0, 0.5], ["Si", "2i", 0.3211, 0.6837, 0.7513], ["O", "2i", 0.0799, 0.9243, 0.2405], ["O", "2i", 0.1001, 0.6843, 0.8735], ["O", "2i", 0.2682, 0.3871, 0.5994], ["O", "2i", 0.3222, 0.8879, 0.6206], ["O", "2i", 0.386, 0.2418, 0.0783]], "relaxed_in": "r²SCAN", "starting_structure": "a calculated one from the Materials Project"}, "values": {"host_band_gap_eV": 5.05, "p_type_limit_above_valence_band_eV": 1.49, "n_type_limit_below_conduction_band_eV": 0.57, "growth_for_these_limits": "the best for each doping", "are_only_lower_bounds": true}, "ground_state": {"method": "r²SCAN", "program": "our DFT code", "energy_above_hull_meV_per_atom": 1, "magnetic_order": "none"}, "notes_on_the_results": {"notes": ["The limits are from vacancies of Ca, Ti, Sn, Si and O; the vacancy of a whole SiO₄ ion; interstitial Ca, Ti, Sn, Si and O; the antisites O on Ca, O on Ti, O on Si, O on Sn, Ca on O, Ti on O, Ti on Ca, Si on O, Si on Ca, Sn on O, Sn on Ca, Ca on Ti, Ca on Sn, Sn on Ti and Sn on Si. Of the sites of O, only three were calculated. Net charges are in brackets, with any spin. With its electrons paired, each is taken at its usual charges, or, if it has none, at growing charges of both signs, up to one that is too great for it, and beyond 4 only as far as its ions' full charges lead. Unpaired electrons are tried where one of those states has a level for them. A listed state needn't be the defect's stable one anywhere in the gap, and at a high charge may include carriers that the host traps beside it. No molecular ion was calculated as an interstitial. The supercell has 80 atoms, and its images lie 10.1 Å apart. There, at one mean-value k-point, away from Γ, VASP relaxed 220 defect structures with PBEsol, and then, with r²SCAN, each defect's best at each charge that it held. A relaxation stops, often at its first step in the second functional, once it is predicted to gain under 4 meV more in the first or 8 meV in the second, and that gain is counted. One that runs out of steps may have up to 50 meV left. The size correction (after Kumagai and Oba) uses a static permittivity of 11 to 21 by axis.", "Aligned by the mean electrostatic potential, HSE06's valence-band top lies 0.78 eV below r²SCAN's, and its conduction-band bottom 0.61 eV above r²SCAN's, whose gap is 3.66 eV with the supercell's settings. These values leave out spin–orbit coupling, which hardly changes the ground state's gap. HSE06 can make a gap this wide too narrow, and both limits too hopeful. In our tests the limits were up to 0.7 eV too hopeful in main-group oxides and nitrides, and the gaps fell shortest in salts, while those of titanates and a tantalate were about right. The chemical potentials are bounded by the crystal's competing phases, calculated in our DFT code with r²SCAN at 0 K, and by O₂ at 1000 K and 1 bar, with free energies from CODATA and the NIST-JANAF tables. Any lower form of its own formula is ignored. These energies put the crystal 1 meV per atom above its competing phases of other formulas, which is within the functional's error, so it is taken as level with them, which narrows the chemical potentials' range or fixes them.", "p-type limit: 1.49 eV, counted from the valence-band top into the gap. With the Fermi level there, the O vacancy (2+) costs nothing. This is with chemical potentials, counted from the elements at 0 K, of −5.93 eV for Ca, −8.00 eV for Ti, −3.43 eV for Sn, −7.15 eV for Si and −1.10 eV for O, in equilibrium with O₂ gas at 1000 K and 1 bar, solid CaSnSiO₅ from the Materials Project, solid CaTiSiO₅ from the Materials Project, solid CaSiO₃ from the Materials Project and solid CaTiO₃ from the Materials Project.", "In that growth, with the Fermi level at the valence-band top, the formation energies, in the order in which the donors would pin it, are −2.97 eV for the O vacancy (2+), −4.98 eV for the SiO₄ vacancy (4+), −3.61 eV for the O vacancy (3+, spin 1/2), −2.35 eV for Sn on Ca (2+), −4.25 eV for Ca on O (4+), −5.16 eV for the SiO₄ vacancy (5+, spin 1/2), −5.61 eV for Si on O (6+), −1.80 eV for Ti on Ca (2+), −3.52 eV for interstitial Ti (4+), −5.24 eV for Ti on O (6+), −5.20 eV for Sn on O (6+), −1.73 eV for interstitial Ca (2+), −3.24 eV for interstitial Si (4+), −3.08 eV for interstitial Sn (4+), −3.83 eV for Ti on O (5+, spin 1/2), −2.80 eV for Sn on O (4+), −3.20 eV for Sn on O (5+, spin 1/2), −0.94 eV for interstitial Sn (3+, spin 1/2), −0.86 eV for Ca on O (3+, spin 1/2), −1.40 eV for Si on O (5+, spin 1/2), −0.75 eV for interstitial Ti (3+, spin 1/2), −0.26 eV for Si on Ca (2+), −0.46 eV for Ti on O (4+), −0.26 eV for Si on O (4+), −0.01 eV for interstitial Si (3+, spin 1/2), 0.50 eV for Sn on Ca (+, spin 1/2), 1.12 eV for interstitial Sn (2+), 3.30 eV for O on Sn (5+, spin 1/2), 2.11 eV for Sn on O (3+, spin 1/2), 2.39 eV for Ti on O (3+, spin 1/2), 3.45 eV for O on Sn (4+, spin 1), 0.96 eV for Ti on Ca (+, spin 1/2), 3.43 eV for Si on O (3+, spin 1/2), 4.47 eV for O on Sn (3+, spin 1/2), 3.06 eV for Ca on O (2+), 4.18 eV for O on Si (2+), 4.97 eV for Sn on O (2+), 5.29 eV for O on Sn (2+, spin 1), 6.67 eV for Ti on O (2+), 7.52 eV for Si on O (2+), 5.60 eV for O on Si (+, spin 1/2), 6.92 eV for O on Sn (+, spin 1/2), 7.97 eV for O on Ti (+, spin 1/2) and 10.10 eV for Ti on O (+, spin 1/2). For a lower form of Sn on O (6+) there is only a rough estimate from PBEsol, by which it would pin the Fermi level later. Around the O vacancy (2+), one Si atom nearby moves 1.0 Å away from the site, and then has 4 O at 1.61 to 1.72 Å.", "n-type limit: 0.57 eV, counted from the conduction-band bottom into the gap. With the Fermi level there, the Ca vacancy (2−) costs nothing. This is with chemical potentials, counted from the elements at 0 K, of −4.22 eV for Ca, −4.57 eV for Ti, 0.00 eV for Sn, −3.72 eV for Si and −2.82 eV for O, in equilibrium with elemental Sn, solid CaSnSiO₅ from the Materials Project, solid CaTiSiO₅ from the Materials Project, solid CaSiO₃ from the Materials Project and solid CaTiO₃ from the Materials Project.", "In that growth, with the Fermi level at the conduction-band bottom, the formation energies, in the order in which the acceptors would pin it, are −1.14 eV for the Ca vacancy (2−), −0.84 eV for Ca on Sn (2−), −0.51 eV for Ca on Ti (2−), −0.80 eV for the Si vacancy (4−), −0.30 eV for the Sn vacancy (4−), 0.00 eV for O on Ca (4−), 0.76 eV for the Ti vacancy (4−), 0.53 eV for interstitial O (2−), 1.39 eV for the Si vacancy (3−, spin 1/2), 0.93 eV for Sn on Si (2−), 2.05 eV for O on Ca (3−, spin 1/2), 3.94 eV for O on Si (4−), 4.07 eV for O on Sn (4−), 4.22 eV for O on Ti (4−), 3.47 eV for the Sn vacancy (3−, spin 1/2), 3.23 eV for O on Ca (2−), 5.20 eV for O on Si (3−, spin 1/2), 5.45 eV for O on Sn (3−, spin 1/2), 5.59 eV for O on Ti (3−, spin 1/2), 8.13 eV for Sn on O (4−), 10.44 eV for Si on O (4−), 2.68 eV for interstitial O (−, spin 1/2), 2.76 eV for Ca on Ti (−, spin 1/2), 6.33 eV for Sn on O (2−), 6.46 eV for O on Si (2−), 3.68 eV for Ca on Sn (−, spin 1/2), 8.17 eV for O on Sn (2−), 8.53 eV for O on Ti (2−), 8.68 eV for Si on O (2−), 5.44 eV for O on Ca (−, spin 1/2), 6.38 eV for Sn on O (−, spin 1/2), 8.84 eV for Si on O (−, spin 1/2), 8.96 eV for O on Si (−, spin 1/2), 10.61 eV for O on Sn (−, spin 1/2) and 10.83 eV for O on Ti (−, spin 1/2). Where a defect costs more at a greater charge, by these energies it never takes that charge with the Fermi level in the gap. For the Ti vacancy (3−) there is only a rough estimate from PBEsol, by which it would pin the Fermi level later. Around the Ca vacancy (2−), its 6 nearest O (at first 2.25 to 2.57 Å away) move about 0.15 Å outwards.", "O on Ca (2+), O on Ca (+), O on Ti (2+), O on Si (4+) and O on Si (3+) are left out, since each doesn't hold that charge here, and takes electrons from the valence band or from distant atoms. O on Ti (6−), O on Ti (5−), O on Si (6−), O on Si (5−), O on Sn (6−), O on Sn (5−), Ca on O (2−), Ca on O (−), Ti on O (2−), Ti on O (−), Si on O (3−), Sn on O (3−), Sn on Ti (2−), Sn on Ti (−) and Sn on Si (−) are left out, since each doesn't hold that charge here, and gives electrons to the conduction band or to distant atoms. Whether a defect holds a charge was tested only in PBEsol or r²SCAN, so a state that is left out might be held with the Fermi level between r²SCAN's band edge and HSE06's. The n-type limit lies beyond r²SCAN's own band edge, so such a state could pin the Fermi level sooner. Ti on Si and Ti on Sn weren't calculated, being neutral at the ions' usual charges. But such an added ion may take another charge, so a limit may be too hopeful. One of the runs for each of O on Si (6−), O on Sn (6−), Ca on O (2−) and Ti on O (2−) gave no usable energy, so a cheaper form may have been missed. A hole or an electron in a wide orbital that is made of a band's own states is taken to move with that band's edge from r²SCAN to HSE06. The formation energies above include that change, which is 0.78 eV for the Sn vacancy (3−, spin 1/2) and 0.78 eV for Ca on Sn (−, spin 1/2).", "A self-trapped electron in the perfect crystal, which isn't counted here, costs nothing with the Fermi level 0.92 eV below the conduction-band bottom, so by this method it pins the Fermi level there first."]}, "run_times": {"this_property": ["Our DFT code, r²SCAN single point (16 atoms, 60 k-points): 14 s on 4 vCPUs (Intel Xeon).", "Our DFT code, HSE06 single point with band energies (16 atoms, 36 k-points, bands at 6 k-points): 74 s on 16 vCPUs (AMD EPYC).", "Our DFT code, r²SCAN single point with band energies (16 atoms, 120 k-points, bands at 4 k-points): 10 s on 16 vCPUs (AMD EPYC).", "Our DFT code, r²SCAN DFPT Γ-point phonons, permittivity and Born charges with their ground state (16 atoms, 60 k-points, further k-points of its own for the field's response): 32 s on 16 vCPUs (AMD EPYC).", "pydefect, finite-size charge corrections, 300 runs: 2 to 4 s each on 4 vCPUs, summing to 12 min.", "Its runs, timed or not, include those on the perfect crystal, and any on an element, but not those behind its hull of competing phases."]}}